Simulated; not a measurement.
{"formula": "Ti2Pd2Au3", "space_group": "C2/m", "property": "electric field gradients and quadrupole couplings", "method": {"name": "r²SCAN", "program": "our DFT code", "known_error": "These runs use's own PAW data, which differ from the ground state's."}, "notes": ["The gradients are for atoms at rest. Vzz is the tensor's principal value of largest size. A coupling is the size of eQVzz/h, for the isotope's tabulated quadrupole moment Q (Stone, IAEA, INDC(NDS)-0833, 2021). A site's number counts its element's sites in the structure's order.", "Spin–orbit coupling is left out, which can move the gradients at and beside Au. In our tests it moved some heavy elements' by next to nothing, and Bi's in Bi₂Se₃ by over half."], "caution": "Some of these results are doubtful; see the notes after them.", "structure": {"cell": {"a": 9.007, "b": 3.806, "c": 6.576, "beta": 96.77}, "sites": [["Ti", "4i", 0.4168, 0, 0.2686], ["Pd", "4i", 0.2847, 0, 0.8573], ["Au", "2a", 0, 0, 0], ["Au", "4i", 0.1381, 0, 0.431]], "relaxed_in": "r²SCAN", "starting_structure": "a calculated one from the Alexandria database"}, "values": {"sites": {"Ti": {"Vzz_1e21_V_per_m2": 0.45, "asymmetry": 0.91, "isotope": "49Ti", "quadrupole_coupling_size_MHz": 2.71, "highest_NQR_line_MHz": 0.53}, "Pd": {"Vzz_1e21_V_per_m2": -1.91, "asymmetry": 0.36, "isotope": "105Pd", "quadrupole_coupling_size_MHz": 30.5, "highest_NQR_line_MHz": 8.94}, "Au1": {"Vzz_1e21_V_per_m2": -15.7, "asymmetry": 0.66, "Vzz_axis": "at 78° to its shortest bond (to Ti)", "isotope": "197Au", "quadrupole_coupling_size_MHz": 208, "highest_NQR_line_MHz": 111}, "Au2": {"Vzz_1e21_V_per_m2": 5.39, "asymmetry": 0.95, "Vzz_axis": "along b", "isotope": "197Au", "quadrupole_coupling_size_MHz": 71.3, "highest_NQR_line_MHz": 40.7}}}, "ground_state": {"method": "r²SCAN", "program": "our DFT code", "energy_above_hull_meV_per_atom": 17, "magnetic_order": "none"}, "notes_on_the_results": {"notes": ["By Löwdin's projections in our DFT code, Au1's d orbitals hold 9.62 electrons, and dxy + dx²−y² − (dxz + dyz)/2 − dz² is −0.04, with z along the axis of Vzz; Au2's d orbitals hold 9.60 electrons, and dxy + dx²−y² − (dxz + dyz)/2 − dz² is +0.01, with z along the axis of Vzz. These counts move charge from anions to cations, so they compare only between sites with like neighbours, and to about 0.03 electron. A positive imbalance makes Vzz more positive, but uneven p orbitals, which aren't counted, often outweigh it.", "The gradient at Pd is what is left of large parts that cancel. In our repeats of gradients over 0.3 × 10²¹ V/m² that passed our other checks, our DFT code's and VASP's sizes differed by over a quarter at 3 of 36 sites of Pd.", "The gradient at Au1 and Au2 is less sure than the known error says. Those of linear gold(I) were 11 to 38% too small, and those of square-planar gold(III) up to 1.9 mm/s off, most of all where the measured one is near zero.", "At Ti and Pd, a coarser mesh of k-points may change the gradient by up to a quarter, or by 0.04 × 10²¹ V/m² where it is small.", "Where the asymmetry is near 1, Vzz's sign and axis say little."]}, "run_times": {"this_property": ["Our DFT code, r²SCAN single point with electric field gradients (7 atoms, 3,750 k-points): 37 s on 16 vCPUs (Intel Xeon).", "Our DFT code, r²SCAN single point with electric field gradients on a coarser k-mesh as a check (7 atoms, 1,728 k-points): 2.5 min on 4 vCPUs (Intel Xeon).", "Our DFT code, r²SCAN single point (7 atoms, 864 k-points): 14 s on 16 vCPUs (AMD EPYC).", "Together these used 24 vCPU-minutes."]}}